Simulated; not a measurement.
{"formula": "Li4RuH6", "space_group": "R-3c", "property": "large polarons", "method": {"name": "r²SCAN, by Fröhlich's model and Feynman's solution of it, from the band masses, the Born charges and the vibrations at Γ", "program": "dft", "known_error": "In our tests on six simple semiconductors and halides, the electrons' coupling lay within 20% of the value that follows from measurements in five (listed by Devreese, arXiv:cond-mat/0004497) and was half of it in CuCl (whose measured phonon we took from memory), and holes, edges of d or f bands and compounds of Pb, Bi or Po weren't tested."}, "notes": ["Masses are in electron masses, at the polar phonons' energy from each band edge, and α is the Fröhlich coupling. The model leaves out short-range forces, which can trap a carrier whatever its α.", "The remaining notes are on the crystal's structure and ground state.", "The gap in r²SCAN is typically 20 to 30% too narrow, by our tests."], "values": {"electron_frohlich_coupling": 2.42, "electron_polaron_binding_meV": 152, "electron_polaron_mass_m_e": 1.3, "hole_frohlich_coupling": 7.46, "hole_polaron_binding_meV": null, "hole_polaron_mass_m_e": null, "mean_longitudinal_polar_phonon_meV": 61}, "structure": {"cell": {"a": 8.108, "c": 9.894}, "sites": [["Li", "6a", 0, 0, 0.25], ["Li", "18e", 0.3851, 0, 0.25], ["Ru", "6b", 0, 0, 0], ["H", "36f", 0.0414, 0.1886, 0.3999]], "relaxed_in": "r²SCAN", "starting_structure": "a calculated one from the Materials Project"}, "ground_state": {"method": "r²SCAN", "program": "dft", "energy_above_hull_meV_per_atom": 0, "magnetic_order": "none"}, "notes_on_the_results": {"notes": ["ε∞ is 4.14 and ε₀ is 13.5, and 1/ε∞ − 1/ε₀, as a mean over directions, is 0.167. The longitudinal polar modes that screen most lie between 35 and 200 meV. One mean stands for them only roughly.", "Electrons, at Γ: the conductivity mass is 0.81, and α uses ⟨√m⟩² = 0.83, over 2 bands. Summed over the polar modes, α is 2.42, and with a mean phonon of 61 meV the length √(ħ/2mω) is 8.7 Å. The polaron is bound by 152 meV, and its mass is 1.3. The bands' mixing, which is left out, would make the polaron heavier. By direction and band, the masses run from about 0.36 to 2.7 or more, so one mass stands for them only roughly.", "Holes, at Γ: the conductivity mass is 7.8, and α uses ⟨√m⟩² = 7.9, over 2 bands. Summed over the polar modes, α is 7.46, and with a mean phonon of 61 meV the length √(ħ/2mω) is 2.8 Å. The polaron is bound by 534 meV, and its mass is 170. The bands' mixing, which is left out, would make the polaron heavier. The polaron's binding and mass count as no value, since so strongly coupled a carrier may well trap itself and hop, which a large polaron's model doesn't describe."]}, "run_times": {"this_property": ["r²SCAN DFPT Γ-point phonons, permittivity and Born charges with their ground state (22 atoms, 108 k-points, further k-points of its own for the field's response): 12 s on 16 vCPUs (AMD EPYC).", "r²SCAN single point with band energies (22 atoms, 54 k-points, bands at 56 k-points): 6 s on 16 vCPUs (Intel Xeon).", "Together these used 4.8 vCPU-minutes."]}}